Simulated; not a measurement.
{"formula": "CsCuZrS3", "space_group": "Cmcm", "property": "the band gap in LAK, TASK, mTASK or HLE17, semilocal stand-ins for a hybrid", "method": {"name": "a meta-GGA made for gaps, starting from the crystal as relaxed in r²SCAN", "program": "VASP 6.6.1", "settings": {"functional": "HLE17"}, "run_in": "HLE17", "in_general": "Each meta-GGA is self-consistent on the ground state's structure and magnetic order, without spin–orbit coupling. Against measured gaps, our mean signed errors for s–p semiconductors and for insulators over 4.5 eV were: TASK +0.1 and −0.5 eV, mTASK +0.4 and +0.5, LAK −0.2 and −2.4, HLE17 −0.3 and −1.7, and r²SCAN −0.6 and −2.5. All were low for oxides with empty d shells, and TASK averaged −0.7 in oxides and fluorides. VASP gives the levels, and our own scripts find the band edges. Any check in GPAW calls Libxc through a wrapper of our own for LAK and HLE17, and makes some of its PAW files afresh.", "caveats": ["HLE17's authors scaled its exchange and correlation empirically, partly to match semiconductors' measured band gaps, and this crystal may have been among those used."]}, "structure": {"cell": {"a": 3.786, "b": 15.514, "c": 9.86}, "sites": [["Cs", "4c", 0, 0.258, 0.25], ["Cu", "4c", 0, 0.5338, 0.25], ["Zr", "4a", 0, 0, 0], ["S", "4c", 0, 0.9459, 0.25], ["S", "8f", 0, 0.3901, 0.5521]], "relaxed_in": "r²SCAN", "starting_structure": "a calculated one from the Alexandria database"}, "values": {"band_gap_in_HLE17_in_eV": 0.96, "excess_of_the_least_direct_gap_over_the_band_gap_in_HLE17_in_eV": 0}, "notes_on_the_results": {"notes": ["Band gap in HLE17, by VASP, on the structure that r²SCAN gave: 0.96 eV, direct, at Γ.", "Band gap in r²SCAN itself, by our DFT code in the ground state: 0.87 eV, direct, at Γ."]}, "run_times": {"this_calculation": ["VASP, HLE17 ground state and band-edge search (12 atoms, 81 k-points): 12 min on 16 vCPUs (Intel Xeon)."]}}